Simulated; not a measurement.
{"formula": "Ag4Zn3Ga", "space_group": "P4/mmm", "property": "relaxed structure and formation energy", "method": {"name": "r²SCAN", "program": "dft", "known_error": "On alloys and other crystals with few anions or none in our tests, it missed measured formation enthalpies by 0.05 eV per atom and volumes by 1.5% on average. Its competing phases and elements may have used any of our builds. Put on one zero, their energies agreed within 0.13 meV per atom in nine of ten, but about one magnetic run in fifty ended in another state."}, "notes": ["DFT took every step of the relaxation. No distortion of lower symmetry was looked for, except any that an order of spins or orbitals brings, so the crystal may be unstable against one.", "The hull is built from a list of measured and predicted phases of these elements, in the same method. Most of those were relaxed by a learned potential and then loosely by DFT, which in a few left the potential's cell as it was.", "In our tests the cohesive energies of 22 transition metals missed by 0.4 eV per atom on average, and a compound carries its elements' errors in proportion.", "The states at the Fermi level are averaged over about 0.1 eV.", "A label such as Ag1 counts that element's sites, in the structure's order.", "The formation energy is relative to fcc Ag, hcp Zn and α-Ga.", "Our list of phases has no other structure of this formula, so none was compared."], "caution": "Some of these results are doubtful; see the notes after them.", "structure": {"cell": {"a": 3.074, "c": 13.43}, "sites": [["Ag", "2g", 0, 0, 0.1222], ["Ag", "2g", 0, 0, 0.3662], ["Zn", "1c", 0.5, 0.5, 0], ["Zn", "2h", 0.5, 0.5, 0.2427], ["Ga", "1d", 0.5, 0.5, 0.5]], "relaxed_in": "r²SCAN", "before_relaxation": {"source": "a calculated one from the Alexandria database", "space_group": "P4/mmm", "cell": {"a": 3.092, "c": 13.812}, "sites": [["Ag", "2g", 0, 0, 0.1214], ["Ag", "2g", 0, 0, 0.3659], ["Zn", "1c", 0.5, 0.5, 0], ["Zn", "2h", 0.5, 0.5, 0.2424], ["Ga", "1d", 0.5, 0.5, 0.5]]}}, "values": {"formation_energy_eV_per_atom": 0.002, "energy_above_hull_meV_per_atom": 44, "cohesive_energy_eV_per_atom": 2.34, "band_gap_eV": 0.0, "states_at_fermi_level_per_eV_per_atom": 0.22, "unenhanced_sommerfeld_coefficient_mJ_per_K2_per_mol_of_atoms": 0.51, "density_g_per_cm3": 9.13, "volume_Å3_per_atom": 15.86, "magnetic_order": "none", "dimensions_of_bonding": 3, "is_polar": false, "nearest_neighbours_Å": {"Ag–Zn": 2.71, "Ag–Ga": 2.82}, "neighbours": {"Ag1": "8 Zn (4 at 2.71 and 4 at 2.72 Å) and 4 Ag at 3.07 Å", "Ag2": "4 Zn at 2.73 Å, 4 Ga at 2.82 Å and 4 Ag at 3.07 Å", "Zn1": "8 Ag at 2.72 Å and 4 Zn at 3.07 Å", "Zn2": "8 Ag (4 at 2.71 and 4 at 2.73 Å) and 4 Zn at 3.07 Å", "Ga": "8 Ag at 2.82 Å and 4 Ga at 3.07 Å"}, "shortest_distances_of_other_pairs_Å": {"Zn–Ga": 3.46}, "lowest_mixture_of_other_formulas": [{"formula": "Ag6Zn7", "space_group": "R-3m", "share_of_atoms": 0.591, "formation_energy_eV_per_atom": -0.052, "structure_is_from": "Alexandria"}, {"formula": "Ag4ZnGa", "space_group": "Pnma", "share_of_atoms": 0.341, "formation_energy_eV_per_atom": -0.036, "structure_is_from": "Alexandria"}, {"formula": "Ga", "share_of_atoms": 0.068}], "energy_above_that_mixture_meV_per_atom": 44}, "notes_on_the_results": {"notes": ["Started from a learned potential's guess instead, DFT relaxes the crystal into another form, which isn't clearly lower.", "No lower state came from starting with parallel spins."]}, "run_times": {"relaxation_and_ground_state": ["The learned potential PET-MAD, first guess at the structure, which DFT may not use (8 atoms): 14 s on 4 vCPUs (AMD EPYC).", "r²SCAN single point, 10 runs (8 atoms): from 7 s (288 k-points, light settings) to 16 s (676 k-points) on 4 vCPUs (AMD EPYC), summing to 1.9 min.", "r²SCAN relaxation, 3 runs (8 atoms): from 10 s (128 k-points, 4 steps) to 12 s (288 k-points, 4 steps) on 4 vCPUs (AMD EPYC), summing to 34 s.", "r²SCAN relaxation (8 atoms, 676 k-points, 7 steps): 11 s on 16 vCPUs (AMD EPYC).", "r²SCAN single point with band energies (8 atoms, 324 k-points, bands at 198 k-points): 24 s on 4 vCPUs (AMD EPYC).", "Together these used 15 vCPU-minutes."]}}